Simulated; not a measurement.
{"formula": "ScCoGe", "space_group": "P4/nmm", "property": "electric field gradients and quadrupole couplings", "method": {"name": "r²SCAN", "program": "dft", "known_error": "In our tests on 74 crystals, none a known magnet or with a U, 83 quadrupole couplings lay typically 10% from the measured ones, but small ones can be far off, and in four salts with nearly degenerate d orbitals Fe's Mössbauer splittings were mostly 1.6 to 3 times too large."}, "notes": ["The gradients are for atoms at rest. Vzz is the tensor's principal value of largest size. A coupling is the size of eQVzz/h, for the isotope's tabulated quadrupole moment Q (Stone, IAEA, INDC(NDS)-0833, 2021).", "The gradients are those of the magnetic state, whose order, uneven filling of the orbitals or slight distortion can give a site a gradient or an asymmetry that the structure's symmetry forbids. Where it makes a site's atoms differ, the largest is given. An NQR line leaves out the hyperfine field of that order, which would split it.", "The remaining notes are on the crystal's structure and ground state.", "r²SCAN puts the magnetic metals Cr, Fe and Co too low in energy beside many of their compounds, so one that has been made can seem unstable, most of all where that element is among its competing phases.", "r²SCAN can give a metal moments that are too large, or that the real one lacks, and can choose the wrong order."], "caution": "Some of these results are doubtful; see the notes after them.", "structure": {"origin_choice": 2, "cell": {"a": 3.889, "c": 6.328}, "sites": [["Sc", "2c", 0.25, 0.25, 0.3074], ["Co", "2a", 0.75, 0.25, 0], ["Ge", "2c", 0.25, 0.25, 0.7721]], "relaxed_in": "r²SCAN", "starting_structure": "a calculated one from the Alexandria database"}, "values": {"sites": {"Sc": {"Vzz_1e21_V_per_m2": -0.83, "asymmetry": 0.0, "Vzz_axis": "along c (towards a neighbouring Ge)", "isotope": "45Sc", "quadrupole_coupling_size_MHz": 4.42, "highest_NQR_line_MHz": 0.947}, "Co": {"Vzz_1e21_V_per_m2": -3.04, "asymmetry": 0.0, "isotope": "59Co", "quadrupole_coupling_size_MHz": 30.9, "highest_NQR_line_MHz": 6.62}, "Ge": {"Vzz_1e21_V_per_m2": -1.05, "asymmetry": 0.0, "isotope": "73Ge", "quadrupole_coupling_size_MHz": 4.96, "highest_NQR_line_MHz": 0.827}}}, "ground_state": {"method": "r²SCAN", "program": "dft", "energy_above_hull_meV_per_atom": 39, "magnetic_order": "antiferromagnetic"}, "notes_on_the_results": {"notes": ["At Co and Ge, a coarser mesh of k-points may change the gradient by up to a quarter, or by 0.04 × 10²¹ V/m² where it is small.", "The remaining notes are on the crystal's structure and ground state.", "The crystal lies 39 meV per atom above another structure of this formula, one from the Materials Project in space group Pnma."]}, "run_times": {"this_property": ["r²SCAN single point with electric field gradients, 2 runs (6 atoms, spin-polarised): 87 s (1,792 k-points) and 1.9 min (4,050 k-points) on 16 vCPUs (Intel Xeon)."]}}